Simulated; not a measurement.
{"step": "Ru(dmbd)(CO)3* → Ru(CH3C(CH2)C(CH2)CH2)(CO)3* + H*", "covered_by": "NH*, 10 in the cell, or 5.9 a nm²", "abbreviations": {"dmbd": "2,3-dimethylbutadiene, C6H10"}, "face": "Ru(10-15)", "about": "Part of a network of reactions for the thermal atomic layer deposition of Ru on itself. The slab was cut from the crystal at rev-vdW-DF2's lattice (a = 2.711, c = 4.276 Å), and is 7.2 Å thick, with its lowest 50% of atoms held. It has narrow (0001) terraces, between steps of both close-packed sorts. In rev-vdW-DF2's tests of this slab with Cl, CO and an adatom, a finer k-mesh than the energies' moved an energy of adsorption by up to 0.01 eV (0.6%), a wider cell (where the site was the same) by 0.01 eV (0.6%), and more held layers by 0.13 eV (7.0%), where the percentages are of those energies' mean size.", "method": "Plane-wave PAW DFT in our DFT code. rev-vdW-DF2 made the structures and vibrations, from starts that learned potentials proposed, and r²SCAN+rVV10, optB88-vdW and RPBE are single points on those structures. optB88-vdW is close kin to rev-vdW-DF2, so their agreement shows little. RPBE has no dispersion, so it binds large fragments too weakly, to the slab and to each other. A star marks what is adsorbed. Energies are electronic, with no zero-point energy unless they say so. PET-MAD ran with D3 dispersion. The slab is Ru100, with its lowest 50 atoms held, in a cell of 1.69 nm² by 25 Å, with a dipole correction. Its k-mesh is 2×2 shifted for structures and 2×2 shifted for energies, which are extrapolated from a Gaussian smearing of 0.2 eV. Each energy had a search for lower electronic states. rev-vdW-DF2's also tested for a magnet, and the other methods have spin only where it found one. In a bond or a structure the slab's atoms are marked (s) and the layer's (l), and z is from the slab's highest atom under the layer alone. Atoms count as bonded within 1.22 times the sum of their covalent radii plus 0.1 Å, and hollows of different stacking aren't told apart. Wavenumbers are with the slab held still, so by the reduced mass the stretch of a bond to one of its atoms is too low, by up to about half where that atom is much the lighter. The layer is held still too, so the stretch of a heavy atom's bond to one of its light atoms can be several times too low. The layer's copies are spectators, and whatever the equation names is added to them. Every structure has that same count, which stay whole on the slab but are arranged anew, and its energy is taken against the layer alone, as its own search arranged it, which needn't be the lowest way. What is added can squeeze the spectators into the rest of a small cell, which can cost more than on a wide face at this coverage. Only a metal atom that is added, bare or in a complex, may bond to spectators, and not if one of its ligands is their like. Any other bond to one counts as another species, and so as another step. Whether such a layer would form, or last at a process's temperature, isn't tested here. Each reactant and product is at its lowest found, in a cell of its own with the whole layer. But Ru(dmbd)(CO)3* was sought by landing the free molecule, so a lower form may lie behind a barrier. A path may pass through such a form, and the values still count from the given one.", "the_layer_alone_in_rev-vdW-DF2": {"copies_by_their_bonds": {"N to 3 Ru": 8, "N to 4 Ru": 2}}, "search": "The learned potential PET-MAD began 18 scans and 40 guesses with the bonds half made, tried tops in 64 further arrangements of the spectators, and refined the lowest. A further search put DFT's top on the clean face among the spectators. Another search began from a low pose of Ru(dmbd)(CO)3* that DFT had relaxed, and DFT also tried pulling that apart. DFT tried only the lowest few paths, and a lower one may exist. Moves between sites, of the spectators too, are taken to be faster than the step.", "known_errors": ["Against 15 barriers of small molecules on Ru, Rh, Ir and NiAl, derived from measurements (three are those of functionals that match molecular beams, one of them RPBE), the mean absolute error was 0.41 eV (46% of the mean size) in rev-vdW-DF2, 0.50 (55%) in r²SCAN+rVV10, 0.35 (39%) in optB88-vdW and 0.16 (18%) in RPBE. On average rev-vdW-DF2 put the 7 from the gas 0.56 eV (77%) too low, the 5 splittings on the surface 0.29 eV (31%) too low and the 3 recombinations 0.28 eV (22%) too high. In rev-vdW-DF2, 29 differences between them of over 0.2 eV (0.87 on average) were 58% off, and 86% had the right sign. So rev-vdW-DF2 missed our pass mark (0.2 eV and 25%, with differences under 50% off and 85% right in sign). RPBE met it. Trends between faces are barely tested. No measured case had a halogen, a precursor or a large ligand, or was on Mo or a silicide.", "In all 26 whole reactions that were checked against tabulated enthalpies (of metal halides, carbonyls and RuO₄), all four methods put the way from the gaseous precursor to the film too far uphill, by a mean 1.6 to 1.9 eV a molecule (47% to 57% of the mean size). Their spread doesn't show this error, and how it's shared among the steps is unknown.", "That check is of clean faces. Among spectators only two values were checked, water's binding among O on Ru and CO's barrier to burning among O on Rh (with 0.44 of a layer, against the measured 0.5), and the mean absolute error was 0.18 eV (20% of the mean size) in rev-vdW-DF2, 0.33 (37%) in r²SCAN+rVV10, 0.18 (21%) in optB88-vdW and 0.27 (30%) in RPBE. These are too few for a pass.", "A lower arrangement may exist. A fragment that is no step's reactant has seldom had such a start.", "Of 161 random states and tops on covered faces, a search twice as long from another seed found one lower by over 0.1 eV for 29 (18%), by 1.12 eV at most, and only a higher one for 25. It found one for 1 of the 2 that had none.", "In 14 random cases with no spin in the narrower cells, VASP's r²SCAN+rVV10 gave the saddles' heights over their two ends within 0.008 eV of this program's on average (1.0% of their mean size), and 0.04 eV at worst."], "outcome": "The top is a saddle that was converged on DFT's forces, with a negative curvature along its mode. DFT relaxations from its two sides gave the structures before and after it. Those could stop at 0.05 eV/Å, so either may be a shelf and no true minimum.", "top_above_the_reactants_eV": {"covered": {"rev-vdW-DF2": 0.52, "r²SCAN+rVV10": 0.51, "optB88-vdW": 0.61, "RPBE": 0.6, "range": "0.10 eV, 18% of their mean size (0.10 eV without RPBE)"}, "clean": {"rev-vdW-DF2": 0.42, "r²SCAN+rVV10": 0.39, "optB88-vdW": 0.55, "RPBE": 0.64}}, "top_above_the_free_molecule_eV": {"covered": {"rev-vdW-DF2": -2.67, "r²SCAN+rVV10": -3.24, "optB88-vdW": -2.57, "RPBE": 0.25, "range": "3.49 eV, 160% of their mean size (0.67 eV without RPBE)", "signs": "differ, but only by RPBE's"}, "clean": {"rev-vdW-DF2": -4.43, "r²SCAN+rVV10": -5.2, "optB88-vdW": -4.12, "RPBE": -1.25}}, "rise_of_the_top_from_the_clean_face_eV": {"rev-vdW-DF2": 1.76, "r²SCAN+rVV10": 1.96, "optB88-vdW": 1.55, "RPBE": 1.49, "range": "0.47 eV, 28% of their mean size (0.41 eV without RPBE)", "signs": "agree"}, "entrance": "PET-MAD pressed the molecule through the layer onto the slab and lifted it off in several ways, and DFT relaxed only the highest point of the lowest one or two, with the height of its centre held and springs that keep its bonds from stretching far, which can raise it. A point whose layer then moved by over 0.8 Å is passed over, so the easiest way in may be lower. It lay 4.5 Å from the slab, and at -0.19 eV against the free molecule in rev-vdW-DF2. So no clear barrier over the gas was seen, but the potential may hide one further in.", "rates": {"about": "By transition-state theory, at kT/h over the highest in free energy of the top and the two sides, with no tunnelling, diffusion or count of equivalent paths. Where two fragments meet, a constant is per site, and is to be multiplied by both coverages. The adsorbate's atoms vibrate harmonically on a rigid slab, with imaginary modes and those under 50 cm⁻¹ raised to that, which understates the entropy of what is loosely bound. They leave out the layer's own vibrations and the entropy of its arrangements. The products apart have no energy here, so no rise to them is counted.", "°C": [200, 300, 400], "forward": {"rev-vdW-DF2_zero_point_change_to_the_top_eV": -0.17, "rev-vdW-DF2_prefactor_over_the_top_at_300_°C_per_s": "2.4e+12", "log10_rate_constant_per_s": {"rev-vdW-DF2": [8.6, 9.3, 9.8], "r²SCAN+rVV10": [8.7, 9.4, 9.9], "optB88-vdW": [7.6, 8.5, 9.1], "RPBE": [7.7, 8.6, 9.2], "range": [1.1, 0.9, 0.8], "range_without_RPBE": [1.1, 0.9, 0.8]}}, "from_the_gas": {"about": "Of an ideal gas that is trapped at every collision, and then either leaves or takes this step, on 15 sites a nm². It assumes a free way to where the path begins, which may be a ready hole in the layer, so the real chance may be orders of magnitude lower.", "collisions_per_site_and_s_at_10_Pa": [4900.0, 4500.0, 4100.0], "log10_chance_per_collision_if_the_way_in_is_free": {"rev-vdW-DF2": [0.0, 0.0, 0.0], "r²SCAN+rVV10": [0.0, 0.0, 0.0], "optB88-vdW": [0.0, 0.0, 0.0], "RPBE": [-9.5, -9.3, -9.0], "range": [9.5, 9.3, 9.0], "range_without_RPBE": [0.0, 0.0, 0.0]}}}, "in_rev-vdW-DF2": {"apart": {"Ru(dmbd)(CO)3*": "Ru to 5 Ru; C to 1 Ru (×4); C to 3 Ru; O to 1 Ru"}, "along_the_path": {"before": {"eV_against_the_top_on_the_structures_mesh": -0.07, "parting_C6–H9_Å": 1.18, "bonded": "Ru to 5 Ru; C to 1 Ru (×4); H to 1 Ru; C to 3 Ru; O to 1 Ru"}, "top": {"eV_against_the_top_on_the_structures_mesh": 0.0, "parting_C6–H9_Å": 1.46, "bonded": "Ru to 5 Ru; C to 1 Ru (×4); H to 1 Ru; C to 3 Ru; O to 1 Ru"}, "after": {"eV_against_the_top_on_the_structures_mesh": -0.58, "parting_C6–H9_Å": 2.03, "bonded": "Ru to 5 Ru; C to 1 Ru (×4); H to 3 Ru; C to 3 Ru; O to 1 Ru"}}, "at_the_top": {"bonds_to_the_slab_Å": {"Ru1–Ru(s)": [2.76, 2.78, 2.8, 2.92, 3.0], "C2–Ru(s)": [2.21], "C5–Ru(s)": [2.17], "C6–Ru(s)": [2.3], "H9–Ru(s)": [1.78], "C18–Ru(s)": [1.94], "C22–Ru(s)": [2.11, 2.22, 2.27], "O23–Ru(s)": [2.15]}, "own_bonds_Å": {"C2–C5": 1.5, "C5–C6": 1.45, "Ru1–C10": 2.38, "C5–C10": 1.48, "Ru1–C11": 2.28, "C10–C11": 1.41, "C10–C14": 1.52, "Ru1–C18": 2.21, "C18–O19": 1.21, "Ru1–C20": 1.85, "C20–O21": 1.17, "Ru1–C22": 2.05, "C22–O23": 1.26}, "bader_charge_e": -1.35, "bader_charges_e": {"Ru1": 0.51, "C2": -0.17, "C5": -0.09, "C6": -0.12, "C10": -0.06, "C11": -0.1, "C14": 0.04, "C18": 0.63, "O19": -1.13, "C20": 0.87, "O21": -1.15, "C22": 0.34, "O23": -1.09}, "work_function_eV": {"the_layer_alone": 3.76, "with_it": 3.82}, "wavenumbers_cm-1": "708i 63 72 95 108 118 121 135 162 165 192 202 224 232 272 285 306 347 374 389 398 404 419 433 449 456 468 473 491 493 516 527 544 629 639 739 846 886 910 960 978 984 1015 1019 1049 1055 1155 1238 1294 1336 1351 1362 1393 1414 1430 1458 1468 1491 1593 1891 2900 2923 3005 3007 3029 3035 3044 3102 3138", "to_the_nearest_spectators_Å": ["H15–H(l) 2.26", "H4–H(l) 2.27", "O21–H(l) 2.46"], "structure_Å": "Ru1 0.00 0.00 0.96; C2 3.02 -2.35 1.82; H3 3.76 -2.74 2.54; H4 2.10 -2.95 1.84; C5 2.79 -0.89 2.01; C6 3.97 -0.07 1.85; H7 4.00 0.92 2.31; H8 4.93 -0.60 1.92; H9 4.24 0.45 0.52; C10 1.62 -0.27 2.68; C11 0.44 -0.97 2.97; H12 0.37 -2.05 2.85; H13 -0.21 -0.55 3.75; C14 1.84 1.03 3.45; H15 2.27 1.83 2.84; H16 2.53 0.83 4.29; H17 0.89 1.39 3.86; C18 0.12 2.19 1.23; O19 -0.43 3.06 1.87; C20 -1.57 0.47 1.82; O21 -2.47 0.83 2.47; C22 -0.06 -1.99 0.44; O23 -0.01 -3.08 1.07; Ru(s) -0.64 0.91 -1.59; Ru(s) 0.68 -1.47 -1.47; Ru(s) -1.94 -1.34 -0.56; Ru(s) 1.43 2.06 -0.18; Ru(s) 2.78 -0.38 -0.10; Ru(s) 4.00 -2.71 -0.13; Ru(s) -0.62 -3.74 -0.89; H(l) 3.44 3.22 1.49; H(l) 2.46 -4.97 0.88; H(l) -4.82 0.15 2.19"}}, "notes": ["Past the top further bonds part, to give Ru(CH3C(CH2)C(CH2)CH2)(CO)2* + CO* + H*, so the path doesn't end at the equation's products."], "doubts": ["Some of these results are doubtful; see the notes after them."], "notes_on_the_results": {"doubts": ["In rev-vdW-DF2 3 of 8 starts of Ru(dmbd)(CO)3* didn't stay as they were. The lowest of those became Ru(dmbd)(CO)2* + CO*, 0.38 eV above the given state, which may be short-lived.", "On PET-MAD 18 of 112 starts of Ru(dmbd)(CO)3* on the clean face broke up, so it may split as it lands. Its state is only the lowest that stayed whole."]}, "run_times": ["a search for a fragment's layers with the learned potential PET-MAD (170 atoms): 4,888 s on 16 vCPUs (AMD EPYC).", "anneals by molecular dynamics, and relaxations with a learned potential, and not DFT (120 atoms): 128 s on one shared H100.", "relaxations with a learned potential, and not DFT (120 atoms): 1 s on one shared H100.", "rev-vdW-DF2 relaxation of a slab in our DFT code, 5 runs (120 atoms): 186 to 548 s each on 16 vCPUs (AMD EPYC, Intel Xeon).", "rev-vdW-DF2 single point on a slab in our DFT code, with a search for lower electronic states, 4 runs (120 to 143 atoms): 63 to 987 s each on 16 vCPUs (AMD EPYC, Intel Xeon).", "a search for a fragment's poses with the learned potential PET-MAD (123 atoms): 3,363 s on 16 vCPUs (Intel Xeon).", "a search for a step's saddles with the learned potential PET-MAD, 4 runs (123 to 143 atoms): 531 to 2,991 s each on 16 vCPUs (AMD EPYC, Intel Xeon).", "a search for a fragment's poses among spectators with the learned potential PET-MAD (143 atoms): 1,354 s on 16 vCPUs (AMD EPYC).", "rev-vdW-DF2 search for a saddle and its ends in our DFT code, with the learned potential PET-MAD choosing the steps, 3 runs (143 atoms): 1,613 to 2,937 s each on 16 vCPUs (AMD EPYC, Intel Xeon).", "r²SCAN+rVV10 single point on a slab in our DFT code, with a search for lower electronic states, 2 runs (120 to 143 atoms): 257 to 710 s each on 16 vCPUs (AMD EPYC, Intel Xeon).", "optB88-vdW single point on a slab in our DFT code, with a search for lower electronic states, 2 runs (120 to 143 atoms): 94 to 127 s each on 16 vCPUs (AMD EPYC).", "RPBE single point on a slab in our DFT code, with a search for lower electronic states, 2 runs (120 to 143 atoms): 59 to 99 s each on 16 vCPUs (AMD EPYC, Intel Xeon).", "rev-vdW-DF2 force constants of an adsorbate by finite differences in our DFT code, 4 runs (143 atoms): 1,430 to 3,116 s each on 16 vCPUs (AMD EPYC, Intel Xeon)."]}